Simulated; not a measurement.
{"formula": "Na2PdAuIn4", "space_group": "Amm2", "property": "relaxed structure and formation energy", "method": {"name": "r²SCAN", "program": "dft", "known_error": "On alloys and other crystals with few anions or none in our tests, it missed measured formation enthalpies by 0.05 eV per atom and volumes by 1.5% on average. Its competing phases and elements may have used any of our builds. Put on one zero, their energies agreed within 0.13 meV per atom in nine of ten, but about one magnetic run in fifty ended in another state."}, "notes": ["A learned potential took the relaxation's first steps, and DFT finished it. No distortion of lower symmetry was looked for, except any that an order of spins or orbitals brings, so the crystal may be unstable against one.", "The values with spin–orbit coupling rest on a further run, with no atom moved. All the others leave it out.", "The hull is built from a list of measured and predicted phases of these elements, in the same method. Most of those were relaxed by a learned potential and then loosely by DFT, which in a few left the potential's cell as it was.", "In our tests the cohesive energies of 22 transition metals missed by 0.4 eV per atom on average, and a compound carries its elements' errors in proportion.", "The states at the Fermi level are averaged over about 0.1 eV.", "A label such as Na1 counts that element's sites, in the structure's order.", "The formation energy is relative to bcc Na, fcc Pd (ferromagnetic in r²SCAN, unlike the real metal; the moments lower that metal by about 10 meV per Pd atom), fcc Au and tetragonal In.", "Our list of phases has no other structure of this formula, so none was compared."], "values": {"formation_energy_eV_per_atom": -0.408, "energy_above_hull_meV_per_atom": 3, "cohesive_energy_eV_per_atom": 2.82, "band_gap_eV": 0.0, "states_at_fermi_level_per_eV_per_atom": 0.36, "unenhanced_sommerfeld_coefficient_mJ_per_K2_per_mol_of_atoms": 0.85, "density_g_per_cm3": 7.43, "volume_Å3_per_atom": 22.58, "magnetic_order": "none", "formation_energy_with_spin_orbit_eV_per_atom": -0.412, "band_gap_with_spin_orbit_eV": 0.0, "states_at_fermi_level_with_spin_orbit_per_eV_per_atom": 0.36, "dimensions_of_bonding": 3, "is_polar": true, "nearest_neighbours_Å": {"Pd–In": 2.77, "Au–In": 2.84, "Na–Pd": 2.91, "Na–Au": 2.93}, "neighbours": {"Na1": "3 Pd (1 at 2.91 and 2 at 3.12 Å) and 10 In (4 at 3.34, 2 at 3.36 and 4 at 3.42 Å)", "Na2": "3 Au (1 at 2.93 and 2 at 3.11 Å) and 10 In (2 at 3.38, 4 at 3.40 and 4 at 3.49 Å)", "Pd": "6 In (2 at 2.77 and 4 at 2.79 Å) and 3 Na (1 at 2.91 and 2 at 3.12 Å)", "Au": "6 In (4 at 2.84 and 2 at 2.86 Å) and 3 Na (1 at 2.93 and 2 at 3.11 Å)", "In1": "2 Pd at 2.79 Å, 1 Au at 2.86 Å, 4 In (1 at 3.05, 1 at 3.06 and 2 at 3.22 Å) and 5 Na (1 at 3.36, 2 at 3.40 and 2 at 3.42 Å)", "In2": "1 Pd at 2.77 Å, 2 Au at 2.84 Å, 4 In (1 at 3.05, 2 at 3.22 and 1 at 3.26 Å) and 5 Na (2 at 3.34, 1 at 3.38 and 2 at 3.49 Å)"}, "lowest_mixture_of_other_formulas": [{"formula": "Pd2In3", "space_group": "P-3m1", "share_of_atoms": 0.312, "formation_energy_eV_per_atom": -0.556, "structure_is_from": "the Materials Project"}, {"formula": "NaAuIn2", "space_group": "Cmcm", "share_of_atoms": 0.295, "formation_energy_eV_per_atom": -0.383, "structure_is_from": "the Materials Project"}, {"formula": "Na7In8", "space_group": "Cm", "share_of_atoms": 0.213, "formation_energy_eV_per_atom": -0.261, "structure_is_from": "our own calculations"}, {"formula": "Na3Au2In2", "space_group": "R-3m", "share_of_atoms": 0.179, "formation_energy_eV_per_atom": -0.378, "structure_is_from": "Alexandria"}], "energy_above_that_mixture_meV_per_atom": 3}, "structure": {"cell": {"a": 8.018, "b": 4.395, "c": 10.25}, "sites": [["Na", "2a", 0, 0, 0], ["Na", "2b", 0.5, 0, 0.1328], ["Pd", "2a", 0, 0, 0.2839], ["Au", "2b", 0.5, 0, 0.8468], ["In", "4c", 0.1911, 0, 0.7078], ["In", "4c", 0.2965, 0, 0.4217]], "relaxed_in": "r²SCAN", "before_relaxation": {"source": "a calculated one from the Open Quantum Materials Database", "space_group": "Amm2", "cell": {"a": 8.107, "b": 4.433, "c": 10.409}, "sites": [["Na", "2a", 0, 0, 0], ["Na", "2b", 0.5, 0, 0.1385], ["Pd", "2a", 0, 0, 0.2853], ["Au", "2b", 0.5, 0, 0.8519], ["In", "4c", 0.1911, 0, 0.7099], ["In", "4c", 0.2948, 0, 0.4265]]}}, "notes_on_the_results": {"notes": ["No moments survive from a start with parallel spins."]}, "run_times": {"relaxation_and_ground_state": ["The learned potential PET-MAD, first guess at the structure, which DFT may not use (8 atoms): 13 s on 4 vCPUs (AMD EPYC).", "r²SCAN single point, 4 runs (8 atoms): from 18 s (240 k-points, light settings) to 35 s (480 k-points) on 4 vCPUs (Intel Xeon), summing to 1.9 min.", "r²SCAN relaxation, 2 runs (8 atoms): 14 s (240 k-points, 6 steps) and 24 s (480 k-points, 5 steps) on 16 vCPUs (Intel Xeon).", "r²SCAN single point with band energies (8 atoms, 240 k-points, bands at 222 k-points): 15 s on 16 vCPUs (Intel Xeon).", "r²SCAN single point with density of states (8 atoms, 108 k-points, 864-point k-mesh for the density of states): 48 s on 4 vCPUs (Intel Xeon).", "r²SCAN+SOC single point with density of states (8 atoms, 108 k-points, 864-point k-mesh for the density of states): 73 s on 16 vCPUs (Intel Xeon).", "Together these used 45 vCPU-minutes."]}}